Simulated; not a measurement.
{"formula": "Cs2Au3H6", "space_group": "C2/m", "property": "relaxed structure and formation energy", "method": {"name": "r²SCAN", "program": "dft", "known_error": "On compounds other than oxides and halides in our tests, it missed measured formation enthalpies by 0.06 eV per atom and volumes by 1.6% on average. Its competing phases and elements may have used any of our builds. Put on one zero, their energies agreed within 0.13 meV per atom in nine of ten, but about one magnetic run in fifty ended in another state."}, "notes": ["A learned potential took the relaxation's first steps, and DFT finished it. No distortion of lower symmetry was looked for, except any that an order of spins or orbitals brings, so the crystal may be unstable against one.", "The values with spin–orbit coupling rest on a further run, with no atom moved. All the others leave it out.", "The hull is built from a list of measured and predicted phases of these elements, in the same method. Most of those were relaxed by a learned potential and then loosely by DFT, which in a few left the potential's cell as it was.", "In our tests the cohesive energies of 22 transition metals missed by 0.4 eV per atom on average, and a compound carries its elements' errors in proportion.", "The states at the Fermi level are averaged over about 0.1 eV.", "The formation energy leaves out zero-point energy, which matters with so much hydrogen.", "A label such as Au1 counts that element's sites, in the structure's order.", "The formation energy is relative to bcc Cs, fcc Au and H₂ molecules.", "Our list of phases has no other structure of this formula, so none was compared."], "structure": {"cell": {"a": 12.226, "b": 4.929, "c": 7.97, "beta": 105.43}, "sites": [["Cs", "4i", 0.3166, 0, 0.2682], ["Au", "2a", 0, 0, 0], ["Au", "4i", 0.4222, 0, 0.8437], ["H", "4i", 0.0107, 0, 0.46], ["H", "4i", 0.1083, 0, 0.9153], ["H", "4i", 0.3278, 0, 0.6522]], "relaxed_in": "r²SCAN", "before_relaxation": {"source": "a calculated one from the Alexandria database", "space_group": "C2/c", "cell": {"a": 12.49, "b": 4.999, "c": 16.078, "beta": 104.52}, "sites": [["Cs", "8f", 0.1866, 0.0075, 0.1161], ["Au", "4e", 0, 0.5081, 0.25], ["Au", "8f", 0.077, 0.0081, 0.3277], ["H", "8f", 0.0096, 0.4993, 0.4795], ["H", "8f", 0.1078, 0.4919, 0.7073], ["H", "8f", 0.1701, 0.0082, 0.4225]]}}, "values": {"formation_energy_eV_per_atom": -0.192, "energy_above_hull_meV_per_atom": 48, "cohesive_energy_eV_per_atom": 2.52, "band_gap_eV": 0.0, "states_at_fermi_level_per_eV_per_atom": 0.04, "unenhanced_sommerfeld_coefficient_mJ_per_K2_per_mol_of_atoms": 0.1, "density_g_per_cm3": 6.19, "volume_Å3_per_atom": 21.04, "magnetic_order": "none", "formation_energy_with_spin_orbit_eV_per_atom": -0.195, "band_gap_with_spin_orbit_eV": 0.0, "states_at_fermi_level_with_spin_orbit_per_eV_per_atom": 0.04, "dimensions_of_bonding": 3, "is_polar": false, "nearest_neighbours_Å": {"H–H": 0.75, "Au–H": 1.64, "Cs–H": 3.03}, "neighbours": {"Cs": "10 H at 3.03 to 3.58 Å", "Au1": "2 H at 1.64 Å (180° apart) and 4 Au at 2.81 Å", "Au2": "1 H at 1.65 Å and 3 Au (1 at 2.70 and 2 at 2.81 Å)", "H1": "1 H at 0.75 Å and 4 Cs (2 at 3.48 and 2 at 3.58 Å)", "H2": "1 Au at 1.64 Å and 3 Cs (2 at 3.13 and 1 at 3.25 Å)", "H3": "1 Au at 1.65 Å and 3 Cs (1 at 3.03 and 2 at 3.19 Å)"}, "shortest_distances_of_other_pairs_Å": {"Cs–Au": 3.54}, "lowest_mixture_of_other_formulas": [{"formula": "CsAuH2", "space_group": "I4/mcm", "share_of_atoms": 0.727, "formation_energy_eV_per_atom": -0.33, "structure_is_from": "our own calculations"}, {"formula": "H2", "share_of_atoms": 0.182}, {"formula": "Au", "share_of_atoms": 0.091}], "energy_above_that_mixture_meV_per_atom": 48}, "notes_on_the_results": {"notes": ["The crystal's relaxation began in space group C2/c with 22 atoms in the primitive cell, and ended within 0.03 Å of the higher symmetry of space group C2/m.", "No moments survive from a start with parallel spins."]}, "run_times": {"relaxation_and_ground_state": ["The learned potential PET-MAD, first guess at the structure, which DFT may not use (22 atoms): 15 s on 4 vCPUs (AMD EPYC).", "r²SCAN single point, 4 runs: from 12 s (22 atoms, 80 k-points, light settings) to 27 s (22 atoms, 25 k-points, spin-polarised) on 16 vCPUs (Intel Xeon), summing to 67 s.", "r²SCAN single point, 2 runs (11 atoms): 23 s (45 k-points, spin-polarised) and 24 s (162 k-points, light settings) on 4 vCPUs (Intel Xeon).", "r²SCAN relaxation, 4 runs: from 15 s (11 atoms, 192 k-points, 7 steps) to 52 s (22 atoms, 200 k-points, 3 steps) on 16 vCPUs (Intel Xeon), summing to 2.4 min.", "r²SCAN single point with band energies (11 atoms, 192 k-points, bands at 282 k-points): 16 s on 16 vCPUs (Intel Xeon).", "r²SCAN single point with density of states (11 atoms, 100 k-points, 800-point k-mesh for the density of states): 17 s on 16 vCPUs (Intel Xeon).", "r²SCAN+SOC single point with density of states (11 atoms, 100 k-points, 800-point k-mesh for the density of states): 40 s on 16 vCPUs (Intel Xeon).", "Together these used 80 vCPU-minutes."]}}